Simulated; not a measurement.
{"formula": "Pb2CuPaS5", "space_group": "Cmc2_1", "property": "electric field gradients and quadrupole couplings", "method": {"name": "r²SCAN", "program": "dft", "known_error": "In our tests on 74 crystals, 83 quadrupole couplings of various elements lay typically 10% from the measured ones, and within 25% four times in five, though small ones can be far off."}, "notes": ["The gradients are for atoms at rest. Vzz is the tensor's principal value of largest size. A coupling is the size of eQVzz/h, for the isotope's tabulated quadrupole moment Q (Stone, IAEA, INDC(NDS)-0833, 2021). A site's number counts its element's sites in the structure's order. The gradients are calculated with harder PAW data than usual, which can change the gradients at elements other than Pa by about a tenth.", "Spin–orbit coupling is left out, which can move the gradients at and beside Pb and Pa. In our tests it moved some heavy elements' by next to nothing, and Bi's in Bi₂Se₃ by over half.", "The remaining notes are on the crystal's structure and ground state.", "Few compounds of Pa have been made, so a missing competing phase is likelier than usual.", "r²SCAN puts Cu's and Ag's filled d levels too high, so such a compound's gap is typically 0.6 to 1.1 eV too narrow, and can close.", "With spin–orbit coupling a gap in r²SCAN is usually too narrow, so it needn't be nearer the real one than the gap without."], "caution": "Some of these results are doubtful; see the notes after them.", "values": {"sites": {"Pb1": {"Vzz_1e21_V_per_m2": 12.2, "asymmetry": 0.34}, "Pb2": {"Vzz_1e21_V_per_m2": 19.7, "asymmetry": 0.27}, "Cu": {"Vzz_1e21_V_per_m2": 3.85, "asymmetry": 0.93, "isotope": "63Cu", "quadrupole_coupling_size_MHz": 20.5, "highest_NQR_line_MHz": 11.6}, "Pa": {"Vzz_1e21_V_per_m2": 22.9, "asymmetry": 0.28, "Vzz_axis": "at 85° to its shortest bond (to S)"}, "S1": {"Vzz_1e21_V_per_m2": -4.6, "asymmetry": 0.08, "isotope": "33S", "quadrupole_coupling_size_MHz": 7.72, "highest_NQR_line_MHz": 3.87}, "S2": {"Vzz_1e21_V_per_m2": 1.3, "asymmetry": 0.34, "isotope": "33S", "quadrupole_coupling_size_MHz": 2.19, "highest_NQR_line_MHz": 1.11}, "S3": {"Vzz_1e21_V_per_m2": 4.72, "asymmetry": 0.06, "isotope": "33S", "quadrupole_coupling_size_MHz": 7.92, "highest_NQR_line_MHz": 3.96}, "S4": {"Vzz_1e21_V_per_m2": -3.99, "asymmetry": 0.29, "isotope": "33S", "quadrupole_coupling_size_MHz": 6.69, "highest_NQR_line_MHz": 3.39}, "S5": {"Vzz_1e21_V_per_m2": -3.4, "asymmetry": 0.19, "isotope": "33S", "quadrupole_coupling_size_MHz": 5.71, "highest_NQR_line_MHz": 2.87}}}, "structure": {"cell": {"a": 3.996, "b": 17.135, "c": 12.686}, "sites": [["Pb", "4a", 0, 0.079, 0], ["Pb", "4a", 0, 0.1207, 0.3315], ["Cu", "4a", 0, 0.4323, 0.2365], ["Pa", "4a", 0, 0.2003, 0.6431], ["S", "4a", 0, 0.0481, 0.6429], ["S", "4a", 0, 0.2892, 0.0046], ["S", "4a", 0, 0.3022, 0.283], ["S", "4a", 0, 0.3548, 0.664], ["S", "4a", 0, 0.4962, 0.8887]], "relaxed_in": "r²SCAN", "starting_structure": "a calculated one from the Alexandria database"}, "ground_state": {"method": "r²SCAN", "program": "dft", "energy_above_hull_meV_per_atom": 0, "magnetic_order": "none"}, "notes_on_the_results": {"notes": ["Where the asymmetry is near 1, Vzz's sign and axis say little."]}, "run_times": {"this_property": ["r²SCAN single point with electric field gradients (18 atoms, 120 k-points, 800 eV cutoff): 57 s on 16 vCPUs (Intel Xeon)."]}}